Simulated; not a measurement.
{"formula": "K3Na(BO3)2", "space_group": "P-3m1", "property": "magnetic ground state among collinear orders", "method": {"name": "r²SCAN", "program": "dft", "known_error": "On insulators without a U in our tests, it told rightly whether a magnet has a net moment or is an antiferromagnet in 124 of 135, missed measured ordered moments by 0.4 μB on average, and gave an order to 9 of 22 that really have none. Its competing phases and elements may have used any of our builds. Put on one zero, their energies agreed within 0.13 meV per atom in nine of ten, but about one magnetic run in fifty ended in another state."}, "notes": ["The moments are spins alone, and a site's is that within a sphere whose radius is about 0.4 of its atom's shortest bond."], "caution": "Some of these results are doubtful; see the notes after them.", "values": {"magnetic_order": "antiferromagnetic", "kind_of_order_is_decided_in_this_method": true, "net_moment_μB_per_formula_unit": 0.0, "site_moments_μB": {"O": [0.22, -0.22]}, "list_of_orders": [{"order": "the ground state's order (spins opposed in 2/3 of the O–O pairs at 3.34 Å, 1/3 at 3.53 Å and 1/3 at 4.22 Å)", "energy_meV_per_magnetic_atom": -0.9}, {"order": "spins opposed in 2/3 of the O–O pairs at 3.34 Å, 2/3 at 3.53 Å and 2/3 at 4.22 Å", "energy_meV_per_magnetic_atom": -0.9}, {"order": "spins opposed in none of the O–O pairs at 3.34 Å, none at 3.53 Å and all at 4.22 Å", "energy_meV_per_magnetic_atom": 0.0}, {"order": "parallel spins", "energy_meV_per_magnetic_atom": 0}]}, "structure": {"cell": {"a": 5.696, "c": 6.71}, "sites": [["K", "1a", 0, 0, 0], ["K", "2d", "1/3", "2/3", 0.2942], ["Na", "1b", 0, 0, 0.5], ["B", "2d", "1/3", "2/3", 0.7244], ["O", "6i", 0.1957, 0.8043, 0.7201]], "relaxed_in": "r²SCAN", "starting_structure": "a calculated one from the Alexandria database"}, "ground_state": {"method": "r²SCAN", "program": "dft", "energy_above_hull_meV_per_atom": 69}, "notes_on_the_results": {"notes": ["By their coarse meshes of k-points, the list's energies can be several meV off.", "Spins are parallel out to 2.35 Å, and opposed in 2/3 of the O–O pairs at 3.34 Å and in 1/3 at 3.53 Å.", "This is the lowest state found from 14 collinear starts. The list's distances and energies, per O, are from rougher runs with fewer k-points, on the structure relaxed from parallel spins. With the full k-points, and relaxed only where that promised a gain, this state lies 0.9 meV per O below parallel spins. Relaxing this order promised next to no gain, so its structure is the one to which the parallel start relaxed. The list leaves out further states, from +0.1 up.", "Where a spin is spread over several atoms, as here, the gap in r²SCAN was typically about half of HSE06's in our tests."]}}